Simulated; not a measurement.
{"formula": "LuB4", "space_group": "P4/mbm", "property": "optical response and colour of a metal", "method": {"name": "r²SCAN", "program": "dft", "known_error": "In our tests on 21 metals, its reflectance near 633 nm missed the measured one by 4 percentage points in the median, but by 19 to 28 in copper, TiN and AuAl₂, and in an earlier test by 38 in VN."}, "notes": ["The spectrum is that of independent particles, without local fields or spin–orbit coupling. The free electrons' damping isn't calculated, but taken as 0.1 eV. The transitions between bands are smeared by 0.1 eV, and their lifetimes, which would smooth peaks and dips, are left out.", "A reflectance is a flat surface's at normal incidence, and the colour is that of its mirror reflection in daylight. They and ε are means over polarisations. The film is free-standing and has that mean ε, and the sunlight is AM1.5G. The sphere is far smaller than the wavelength, and a value for a range is a mean over photon energy. The dip is the lowest clear local minimum from 390 to 750 nm, and its place is only rough.", "The lowest plasmon is taken as the first energy at which ε₁ rises through zero with an ε₂ under 2, or under 5 if that zero is sharp. The strongest peak of energy loss can lie far higher."], "structure": {"cell": {"a": 7.015, "c": 3.962}, "sites": [["Lu", "4g", 0.1804, 0.6804, 0], ["B", "4e", 0, 0, 0.2023], ["B", "4h", 0.4131, 0.9131, 0.5], ["B", "8j", 0.0386, 0.1769, 0.5]], "relaxed_in": "r²SCAN", "starting_structure": "a calculated one from the Materials Project"}, "values": {"unscreened_plasma_energy_of_free_electrons_eV": 3.58, "least_unscreened_plasma_energy_over_polarisations_eV": 2.99, "polarisation_of_plasmon_and_onset": "along c", "lowest_plasmon_eV": 2.37, "interband_onset_eV": null, "width_of_clear_window_above_plasmon_eV": 0.0, "reflectance_percent": {"450 nm": 33, "550 nm": 35, "633 nm": 40, "650 nm": 42}, "permittivity_at_633_nm": {"ε1": 0.62, "ε2": 7.2}, "dip_in_reflectance": {"wavelength_nm": 510, "reflectance_percent": 28}, "interband_ε2": {"0.5 eV": 49, "0.75 eV": 45, "1 eV": 27, "1.25 eV": 16, "1.5 eV": 10, "2 eV": 7.0, "3 eV": 8.3, "5 eV": 9.0}, "colour_CIELAB": {"L*": 65, "a*": 6, "b*": 3, "C*": 7}, "sunlight_absorbed_by_an_opaque_piece_percent": 50, "daylight_through_a_10_nm_film_percent": 51, "width_of_hyperbolic_range_eV": 0.0, "absorption_of_a_small_sphere_in_water_um2_per_um3": {"400 to 700 nm": 20, "700 to 1350 nm": 8.0}, "mean_interband_ε2_from_800_to_2500_nm": 28}, "ground_state": {"method": "r²SCAN", "program": "dft", "energy_above_hull_meV_per_atom": 0, "magnetic_order": "none"}, "notes_on_the_results": {"notes": ["The free electrons' plasma energy is 3.58 eV (3.0 across c and 4.5 along c). The plasmon is given for light polarised along c, where the crystal conducts best. With the transitions between bands, the lowest plasmon lies at 2.37 eV, where that polarisation's ε₁ rises through zero and ε₂, with the free electrons' part, is 4.1. With such a loss a zero counts only if its width is under a fifth of its energy, and this one's width is 0.37 eV. By axis, the lowest plasmons are: none under 8 eV (a zero at 0.74 eV is too damped) across c and 2.37 eV along c.", "Up to 8 eV, the mean ε₂ of the transitions between bands has a local peak of 10 at 4.7 eV. For light polarised along c, the ε₂ of the transitions between bands is already over 1 at 0.3 eV, the lowest energy that is looked at, so no onset is given. It is over 1 at the plasmon, so no clear window, in which it would stay under 1, opens there.", "At 633 nm, by axis, ε is 3.0 + 8.0i across c and −4.1 + 5.7i along c. Depending on the polarisation, it reflects 33% across c and 54% along c, a contrast of 21 points.", "Between 0.5 and 5 eV, a small sphere of it in water absorbs with its most prominent peak at 2.28 eV, where its cross-section for each volume is 24 μm² per μm³ and ε is −1.6 + 4.8i for the polarisation that absorbs most. By 5 eV that cross-section has risen further, to 40. The sphere's plasmon needs ε₁ near −3.5 and a small ε₂.", "From 1.67 eV to 2.37 eV, ε₁ is negative for one polarisation and positive for another, and that is the widest of several such stretches. But to count as hyperbolic it has to be larger in size than ε₂ in both, and no such range is 0.05 eV wide. Within that stretch it comes nearest at 2.07 eV, where ε is 4.1 + 7.6i across c and −3.1 + 6.0i along c."]}, "run_times": {"this_property": ["r²SCAN single point with independent-particle optics (20 atoms, 300 k-points, 87 empty bands): 28 min on 4 vCPUs (AMD EPYC)."]}}